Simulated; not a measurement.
{"formula": "C10H8CdCl4N2", "space_group": "P2_1/c", "property": "orbital make-up of the electronic states", "method": {"name": "r²SCAN+rVV10, with Löwdin's projections of the states", "program": "our DFT code", "known_error": "In our tests on 61 crystals, our DFT code and VASP agreed within 0.05 eV on a centre and 1 point on a share nine times in ten, but another choice of orbitals often changes a share by 10 to 60% of itself, and typically moves a centre by 0.1 eV, or by 0.3 for an early metal's d and 0.7 for a metal's p."}, "notes": ["Our DFT code projects the states on free atoms' orbitals, made orthogonal by Löwdin's method, and our own script averages over energy, so counts and shares are approximate.", "A shell's centre is the mean energy of the middle 80% of its filled states, over all its element's atoms, and its marks are the means around their 10% and 90% points. Its count includes its share of the bonds, so a formally empty shell has one too.", "What a shell has below the lowest energy that is counted, as in the 2s bands of N, O and F, is left out, so its count can be short.", "In our tests against measurement (in arXiv:1505.05245 and arXiv:2007.11150), r²SCAN put the d states of Zn and Cd 1.6 to 3.2 eV too high.", "Energies are from the valence-band top, and states are counted down to −12 eV, or −17 for Cd 4d. A shell may have gaps between its marks, so its centre is a mean and needn't be a level. Weight in a distant band can pull a mark far out, and the centre too.", "The shares of the highest filled and the lowest empty state are means over any states that are degenerate with them. Those within 0.3 eV can differ, since a flatter band nearby can outweigh that state.", "The rest of the states lies in shells that aren't named, such as most elements' outer s, or in no orbital, as between the atoms. Most metals' empty p shells aren't projected on, so their neighbours' counts and shares take in part of that weight.", "The remaining notes are on the crystal's structure and ground state.", "The gap in r²SCAN+rVV10 is typically 20 to 30% too narrow, by our tests."], "structure": {"cell": {"a": 3.754, "b": 14.243, "c": 11.609, "beta": 90.28}, "sites": [["N", "4e", 0.0155, 0.1616, 0.9519], ["H", "4e", 0.0212, 0.075, 0.3717], ["H", "4e", 0.2316, 0.6936, 0.2624], ["H", "4e", 0.2244, 0.6365, 0.7049], ["H", "4e", 0.2575, 0.1985, 0.1055], ["Cd", "2a", 0, 0, 0], ["C", "4e", 0.0193, 0.1488, 0.3941], ["C", "4e", 0.1188, 0.7155, 0.1808], ["C", "4e", 0.1163, 0.6906, 0.6493], ["C", "4e", 0.1494, 0.2249, 0.0251], ["C", "4e", 0.1537, 0.18, 0.4988], ["Cl", "4e", 0.3242, 0.1021, 0.5991], ["Cl", "4e", 0.4999, 0.5297, 0.3441]], "relaxed_in": "r²SCAN+rVV10", "starting_structure": "a measured one from the Crystallography Open Database"}, "values": {"filled_shells": {"N 2p": {"electrons_per_atom": 3.6, "centre_eV": -3.93, "lower_mark_eV": -9.0, "upper_mark_eV": -0.7}, "H 1s": {"electrons_per_atom": 0.7, "centre_eV": -5.67, "lower_mark_eV": -9.7, "upper_mark_eV": -3.0}, "Cd 4d": {"electrons_per_atom": 10.0, "centre_eV": -6.23, "lower_mark_eV": -6.5, "upper_mark_eV": -5.3}, "C 2p": {"electrons_per_atom": 2.8, "centre_eV": -4.78, "lower_mark_eV": -9.6, "upper_mark_eV": -0.8}, "Cl 3p": {"electrons_per_atom": 5.4, "centre_eV": -1.79, "lower_mark_eV": -5.0, "upper_mark_eV": -0.4}}, "shares_within_0.3_eV_of_the_valence_band_top_percent": {"Cl 3p": 60, "N 2p": 16, "C 2p": 12, "Cd 4d": 6, "H 1s": 2, "the rest": 4}, "shares_within_0.3_eV_of_the_conduction_band_bottom_percent": {"C 2p": 67, "N 2p": 26, "Cl 3p": 1, "the rest": 6}, "shares_of_the_highest_filled_state_percent": {"Cl 3p": 87, "Cd 4d": 6, "N 2p": 3, "C 2p": 2, "the rest": 1}, "shares_of_the_lowest_empty_state_percent": {"C 2p": 66, "N 2p": 26, "Cl 3p": 1, "the rest": 6}}, "ground_state": {"method": "r²SCAN+rVV10", "program": "our DFT code", "energy_above_hull_meV_per_atom": 296, "magnetic_order": "none"}, "run_times": {"this_property": ["Our DFT code, r²SCAN+rVV10 single point with density of states (50 atoms, 63 k-points, 300-point k-mesh for the density of states): 1.8 min on 16 vCPUs (AMD EPYC)."]}}